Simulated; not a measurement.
{"material": "amorphous SiO₂/largely crystalline HfO₂ with an oxide layer of 75% Y and 25% Li", "family": "dipole layers between amorphous silica and largely crystalline hafnia", "design": {"dopant": "Li", "codopant": "Y", "share": 75}, "added_cations_1e14_per_cm2": {"Li": 1.81, "Y": 5.44}, "method": "Learned potentials made this structure. NEP89 quenched the two films, and PET-MAD relaxed them, and then, with every mass set to 25 u, melted the middle of the stack at 5000 K, held it at 3200 K for 4.5 ps, cooled it to 1400 K in 9 ps and then to 100 K, and relaxed it. r²SCAN at 500 eV (PAW, Γ point, dipole correction) then relaxed it for up to 12 steps, towards 0.12 eV/Å. Atoms tagged 0 stayed where the potentials put them, and those tagged 2 moved as one body. The undoped stacks' and crystalline oxides' values were calculated beforehand in the DFT code, with the same PAW files. A threshold shift is the vacuum step of a blank, which is the same stack with a layer of HfO₂, less this stack's.", "check_against_measurements": "This method missed its check: for six elements, differences between mean shifts were 0.32 V off, where 0.25 was allowed and predicting no change gives 0.44. That supports a large change's direction, and not its size. The other quantities are unchecked. No measured shift was compared for Li. Measured with Y alone, in other stacks: −0.14 V for 0.1 nm of its oxide, and −0.22 V for 0.7 nm (Zheng et al., IEEE Transactions on Electron Devices, 2022).", "limits": "There is no silicon channel, gate metal or fixed charge, and the layer was put at the interface by hand. The potentials have no explicit long-range electrostatics. PET-MAD's energies favour large dipoles more than r²SCAN's do, so it probably exaggerates differences between layers. The slab's free faces can set its gap. The melt's height is fixed by an assumed volume for each oxide, which the added thickness mostly repeats.", "note": "This is one small glass. Its step scatters from glass to glass by 0.6 to 1.2 V, depending on the layer, so only the mean of many is a prediction. A state's shares are as the DFT code divides it among the atoms, and another division would give other shares.", "zero_of_the_shifts": "The blank only adds HfO₂ to HfO₂, which should shift nothing, yet its vacuum step lies 0.26 ± 0.05 V from that of the stack with no layer, for an unknown cause. So the zero of these shifts is unsure by about that much, and those from the blank were mostly more negative than the measured ones.", "threshold_shift_of_all_cells_V": {"mean": -0.529, "standard_error": 0.073, "cells": 128, "mean_from_the_stack_with_no_layer": -0.265}, "r2SCAN": {"vacuum_step_hafnia_less_silica_eV": -1.451, "slab_gap_eV": 3.562, "highest_filled_state_shares": {"O": 0.92, "Si": 0.06, "Hf": 0.0, "Y": 0.0, "Li": 0.02}, "lowest_empty_state_shares": {"O": 0.41, "Si": 0.0, "Hf": 0.57, "Y": 0.01, "Li": 0.0}, "threshold_shift_V": 0.684, "largest_force_left_eV_per_angstrom": 0.079, "dopants": {"Li": {"effective_coordination_number": 2.7, "oxygen_bond_angstrom": 1.964, "share_of_its_oxygens_on_Si": 0.86, "share_of_its_oxygens_on_Hf": 0.0}, "Y": {"effective_coordination_number": 5.57, "oxygen_bond_angstrom": 2.256, "share_of_its_oxygens_on_Si": 0.38, "share_of_its_oxygens_on_Hf": 0.58}}, "Si_O_Si_bridges": 44, "oxygens_on_one_Si": 9, "O_O_bonds": 0}, "structure_from_the_learned_potentials": {"cell_angstrom": [10.5, 10.5, 29.0], "elements": "O Si Si O O Si Si O O Si O O O O O O Si Si O O O O O Si O O O O O Si O O Si Si Si O O O O O Si O Si O O Si O Si O O O O O O Si Si Si O Si O Si O O O O O Si Si Si O O O O O Hf O O O O O Hf O Hf O Hf O O O O Hf O O O O O Hf O Hf Hf O Hf O O Hf Hf O O O O Hf O O Hf O O Hf Hf O Hf Hf O Hf Hf O O O Hf O O O O Hf O Hf O O Hf Hf O O O O O O O Y O Y O Y O O O Li Y O Y Y O Li O O", "tags": "100010010110110111110011000011111010011100101100100110011100101100100111222212212121221211222221122221211212112212211212111111212112211222111111111111111111111111", "positions_angstrom": [[8.84, 2.975, 10.821], [0.858, 0.258, 6.669], [0.683, 7.931, 6.321], [0.767, 7.976, 7.951], [5.305, 10.023, 9.202], [5.648, 7.048, 6.576], [1.409, 3.101, 6.734], [8.696, 10.02, 18.226], [6.904, 7.275, 5.523], [6.267, 0.128, 10.322], [1.567, 8.329, 12.483], [8.52, 2.298, 8.197], [6.111, 10.478, 11.946], [8.69, 10.408, 11.924], [2.857, 6.079, 8.041], [3.272, 9.896, 13.83], [3.239, 4.89, 13.74], [7.495, 0.436, 12.928], [2.198, 6.484, 10.573], [2.208, 8.98, 10.03], [10.346, 3.455, 6.476], [1.143, 9.414, 5.787], [0.461, 4.62, 15.6], [2.533, 7.912, 11.256], [4.306, 6.373, 5.92], [8.108, 4.556, 6.975], [7.948, 8.412, 7.608], [8.141, 2.042, 5.723], [8.516, 7.775, 11.356], [7.8, 2.712, 9.597], [6.77, 5.781, 11.545], [1.605, 8.399, 15.241], [5.156, 6.358, 11.845], [8.178, 8.204, 5.987], [8.785, 9.248, 10.807], [1.36, 10.481, 8.192], [1.685, 6.778, 5.793], [2.768, 1.575, 10.323], [7.497, 9.586, 9.791], [0.618, 10.33, 13.997], [8.206, 0.493, 6.277], [6.148, 6.028, 7.724], [10.048, 3.861, 11.495], [6.993, 0.261, 7.372], [2.436, 3.461, 13.947], [1.823, 9.261, 13.801], [1.627, 2.932, 8.321], [8.802, 3.104, 6.8], [10.103, 9.39, 9.936], [5.395, 8.51, 7.305], [6.852, 3.969, 9.226], [7.554, 1.932, 13.45], [4.739, 6.218, 10.191], [9.749, 0.4, 6.791], [2.838, 5.842, 6.447], [2.179, 2.936, 9.86], [8.198, 6.234, 10.923], [4.26, 5.083, 12.519], [6.639, 9.308, 8.04], [1.596, 1.596, 6.101], [0.948, 4.23, 14.115], [2.412, 4.269, 6.161], [5.709, 6.978, 13.362], [6.763, 1.622, 10.14], [9.667, 7.594, 5.798], [8.064, 9.692, 5.282], [3.298, 5.72, 9.603], [0.899, 9.18, 9.042], [7.376, 5.182, 8.292], [8.265, 6.107, 9.291], [10.322, 3.633, 13.112], [3.268, 4.147, 9.834], [4.498, 6.52, 21.906], [4.168, 8.269, 23.717], [3.019, 10.019, 23.291], [6.976, 4.77, 23.671], [8.655, 6.461, 18.043], [9.421, 8.272, 23.714], [7.019, 10.023, 21.712], [5.538, 8.346, 15.928], [0.355, 1.27, 22.185], [3.14, 1.25, 19.679], [5.612, 4.769, 22.193], [8.333, 8.206, 19.868], [3.022, 3.019, 23.289], [1.724, 4.775, 23.667], [8.424, 1.395, 19.796], [7.025, 6.514, 21.71], [5.896, 6.379, 17.913], [9.724, 8.181, 18.392], [4.495, 3.02, 21.898], [4.494, 10.022, 21.907], [9.746, 6.523, 21.902], [1.723, 1.27, 23.657], [9.42, 4.775, 23.718], [2.109, 10.039, 19.475], [3.16, 8.226, 19.729], [8.275, 6.52, 23.294], [5.61, 1.272, 22.196], [9.418, 1.265, 23.713], [8.273, 3.021, 23.3], [0.607, 3.042, 18.173], [1.77, 3.024, 21.705], [7.219, 3.059, 19.569], [7.294, 10.082, 19.698], [7.025, 3.02, 21.713], [5.839, 4.807, 20.078], [9.746, 3.024, 21.909], [5.931, 1.298, 19.974], [0.154, 9.958, 15.879], [9.74, 10.02, 21.896], [6.979, 8.269, 23.663], [9.843, 1.374, 18.351], [1.77, 10.017, 21.704], [1.774, 6.519, 21.705], [2.081, 2.971, 19.554], [7.205, 6.488, 19.573], [4.164, 1.274, 23.717], [4.558, 4.764, 18.457], [3.022, 6.519, 23.292], [3.472, 9.878, 17.875], [4.645, 8.264, 18.233], [2.003, 6.55, 19.585], [4.08, 7.875, 11.85], [0.577, 4.868, 20.02], [0.678, 6.507, 17.949], [0.361, 4.774, 22.19], [6.298, 1.163, 16.294], [1.726, 8.272, 23.662], [0.631, 1.19, 19.994], [0.605, 8.267, 19.946], [8.273, 10.019, 23.293], [6.976, 1.274, 23.672], [9.852, 4.754, 18.407], [5.798, 8.123, 20.007], [4.166, 4.765, 23.712], [0.359, 8.273, 22.186], [5.608, 8.271, 22.193], [9.382, 8.548, 16.281], [7.046, 4.458, 14.916], [3.121, 4.826, 19.885], [6.063, 9.785, 18.16], [8.627, 3.11, 17.863], [8.4, 4.74, 19.84], [1.752, 5.694, 13.673], [7.283, 9.744, 16.313], [0.743, 10.105, 17.854], [4.755, 1.309, 17.986], [3.396, 3.185, 17.952], [5.931, 6.161, 15.417], [9.464, 1.042, 16.228], [0.903, 3.57, 10.727], [3.84, 5.449, 15.161], [3.298, 0.132, 9.434], [7.726, 2.617, 15.723], [5.981, 3.328, 17.998], [5.15, 9.038, 13.681], [1.862, 6.372, 16.019], [9.437, 5.369, 11.495], [7.033, 3.84, 13.097], [7.239, 9.869, 14.107], [3.338, 6.478, 17.816]]}, "structure_after_r2SCAN": {"cell_angstrom": [10.5, 10.5, 29.0], "elements": "O Si Si O O Si Si O O Si O O O O O O Si Si O O O O O Si O O O O O Si O O Si Si Si O O O O O Si O Si O O Si O Si O O O O O O Si Si Si O Si O Si O O O O O Si Si Si O O O O O Hf O O O O O Hf O Hf O Hf O O O O Hf O O O O O Hf O Hf Hf O Hf O O Hf Hf O O O O Hf O O Hf O O Hf Hf O Hf Hf O Hf Hf O O O Hf O O O O Hf O Hf O O Hf Hf O O O O O O O Y O Y O Y O O O Li Y O Y Y O Li O O", "tags": "100010010110110111110011000011111010011100101100100110011100101100100111222212212121221211222221122221211212112212211212111111212112211222111111111111111111111111", "positions_angstrom": [[8.828, 2.936, 10.788], [0.858, 0.258, 6.669], [0.683, 7.931, 6.321], [0.767, 7.976, 7.951], [5.197, 10.089, 9.114], [5.648, 7.048, 6.576], [1.409, 3.101, 6.734], [8.33, 9.889, 17.977], [6.904, 7.275, 5.523], [6.153, 0.137, 10.24], [1.364, 8.223, 12.368], [8.52, 2.298, 8.197], [5.928, 10.448, 11.838], [8.536, 10.376, 11.813], [2.857, 6.079, 8.041], [3.026, 9.851, 13.698], [3.21, 4.765, 13.677], [7.314, 0.374, 12.792], [2.136, 6.403, 10.518], [2.184, 8.945, 10.021], [10.346, 3.455, 6.476], [1.143, 9.414, 5.787], [0.373, 4.49, 15.457], [2.422, 7.827, 11.216], [4.306, 6.373, 5.92], [8.108, 4.556, 6.975], [7.948, 8.412, 7.608], [8.141, 2.042, 5.723], [8.487, 7.738, 11.306], [7.781, 2.698, 9.577], [6.761, 5.689, 11.503], [1.267, 8.358, 15.041], [5.13, 6.281, 11.807], [8.178, 8.204, 5.987], [8.709, 9.207, 10.72], [1.36, 10.481, 8.192], [1.685, 6.778, 5.793], [2.755, 1.553, 10.326], [7.364, 9.511, 9.736], [0.368, 10.304, 13.76], [8.206, 0.493, 6.277], [6.148, 6.028, 7.724], [10.04, 3.805, 11.449], [6.993, 0.261, 7.372], [2.424, 3.323, 13.899], [1.574, 9.232, 13.637], [1.627, 2.932, 8.321], [8.802, 3.104, 6.8], [10.045, 9.398, 9.874], [5.395, 8.51, 7.305], [6.852, 3.969, 9.226], [7.332, 1.877, 13.281], [4.717, 6.201, 10.169], [9.749, 0.4, 6.791], [2.838, 5.842, 6.447], [2.182, 2.916, 9.852], [8.194, 6.181, 10.915], [4.261, 4.988, 12.484], [6.639, 9.308, 8.04], [1.596, 1.596, 6.101], [0.92, 4.059, 14.014], [2.412, 4.269, 6.161], [5.688, 6.987, 13.24], [6.759, 1.592, 10.1], [9.667, 7.594, 5.798], [8.064, 9.692, 5.282], [3.28, 5.681, 9.58], [0.899, 9.18, 9.042], [7.376, 5.182, 8.292], [8.29, 6.079, 9.285], [10.298, 3.448, 13.032], [3.296, 4.108, 9.813], [4.051, 6.391, 21.58], [3.721, 8.14, 23.391], [2.573, 9.89, 22.965], [6.53, 4.641, 23.345], [8.243, 6.313, 17.692], [8.974, 8.143, 23.388], [6.573, 9.894, 21.385], [5.209, 8.279, 15.729], [-0.091, 1.141, 21.858], [2.721, 1.127, 19.365], [5.166, 4.64, 21.866], [7.916, 8.055, 19.532], [2.576, 2.89, 22.962], [1.278, 4.646, 23.341], [8.009, 1.29, 19.491], [6.579, 6.385, 21.383], [5.512, 6.265, 17.619], [9.321, 8.027, 18.07], [4.049, 2.891, 21.572], [4.047, 9.893, 21.58], [9.3, 6.394, 21.575], [1.276, 1.141, 23.331], [8.973, 4.646, 23.391], [1.69, 9.918, 19.16], [2.747, 8.127, 19.449], [7.829, 6.391, 22.968], [5.164, 1.143, 21.87], [8.971, 1.136, 23.386], [7.827, 2.892, 22.973], [0.208, 2.902, 17.877], [1.323, 2.895, 21.379], [6.788, 2.939, 19.24], [6.9, 9.979, 19.408], [6.579, 2.891, 21.387], [5.408, 4.658, 19.738], [9.299, 2.895, 21.583], [5.512, 1.205, 19.649], [-0.271, 9.858, 15.58], [9.293, 9.891, 21.57], [6.532, 8.14, 23.337], [9.435, 1.252, 18.055], [1.323, 9.888, 21.378], [1.328, 6.39, 21.378], [1.685, 2.85, 19.24], [6.801, 6.348, 19.261], [3.718, 1.145, 23.391], [4.145, 4.64, 18.095], [2.575, 6.39, 22.966], [3.065, 9.75, 17.566], [4.26, 8.171, 17.943], [1.608, 6.444, 19.286], [3.931, 7.778, 11.849], [0.164, 4.755, 19.699], [0.292, 6.4, 17.641], [-0.086, 4.645, 21.864], [5.827, 1.024, 15.959], [1.28, 8.143, 23.335], [0.207, 1.043, 19.684], [0.188, 8.156, 19.624], [7.827, 9.89, 22.967], [6.53, 1.145, 23.346], [9.466, 4.629, 18.09], [5.382, 7.989, 19.7], [3.72, 4.636, 23.386], [-0.087, 8.144, 21.86], [5.162, 8.142, 21.866], [8.985, 8.415, 15.987], [6.85, 4.398, 14.641], [2.714, 4.702, 19.545], [5.658, 9.712, 17.903], [8.237, 2.984, 17.565], [7.99, 4.615, 19.515], [1.701, 5.524, 13.528], [6.946, 9.689, 16.104], [0.352, 10.016, 17.515], [4.321, 1.177, 17.632], [2.99, 3.054, 17.634], [5.867, 6.123, 15.272], [8.97, 0.888, 15.952], [0.906, 3.584, 10.684], [3.75, 5.376, 15.097], [3.259, 0.132, 9.368], [7.266, 2.523, 15.502], [5.601, 3.225, 17.617], [4.918, 9.01, 13.546], [1.601, 6.335, 15.781], [9.421, 5.313, 11.515], [6.956, 3.829, 12.838], [7.069, 9.775, 13.935], [2.955, 6.4, 17.568]]}, "run_times": ["melt and quench of 2 cells with the learned potential PET-MAD, 64 runs (162 atoms): 1,920 to 5,790 s each on 4 vCPUs (AMD EPYC, Intel Xeon).", "r²SCAN relaxation, 128 runs (162 atoms): 92 to 1,271 s each on 16 vCPUs (AMD EPYC, Intel Xeon).", "HSE06 single point, 4 runs (162 atoms): 438 to 804 s each on 16 vCPUs (AMD EPYC, Intel Xeon)."]}